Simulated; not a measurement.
{"formula": "CdCr2Se4", "space_group": "Fd-3m", "property": "sound speeds, the Debye temperature, and rough estimates of the thermal conductivity", "method": {"name": "Christoffel's equation for sound, starting from the crystal as relaxed in BEEF-vdW", "program": "VASP 6.6.1", "run_in": "BEEF-vdW", "by_quantity": ["Debye temperature, longitudinal speed of sound, transverse speed of sound: BEEF-vdW, from the elastic constants"], "in_general": "The elastic constants, from strained cells in the ground state's own method, give the speeds and the Debye temperature. Cahill's model gives the conductivity of a glass, and Slack's formula a rough one for the crystal, with no scattering calculated and the anharmonicity guessed from Poisson's ratio. In our test on 51 measured crystals, with r²SCAN's elastic constants, Slack's was typically off by a factor of 2.6, either way. The ground state's own program gives the stresses. Our own scripts fit the elastic constants to them, and apply the published formulas."}, "values": {"longitudinal_sound_speed_of_a_polycrystal_in_km/s": 4.14, "shear_sound_speed_of_a_polycrystal_in_km/s": 2.1, "Debye_mean_of_the_sound_speeds_in_km/s": 2.33, "highest_sound_speed_in_any_direction_in_km/s": 4.36, "lowest_sound_speed_in_any_direction_in_km/s": 1.7, "acoustic_impedance_of_a_polycrystal_in_MRayl": 22.2, "Debye_temperature_from_the_elastic_constants_in_K": 242, "least_lattice_thermal_conductivity_at_300_K_by_Cahill's_model_in_W/(m_K)": 0.54, "lattice_thermal_conductivity_at_300_K_by_Slack's_formula_in_W/(m_K)": 1.4}, "structure": {"origin_choice": 2, "cell": {"a": 10.959}, "sites": [["Cd", "8a", 0.125, 0.125, 0.125], ["Cr", "16d", 0.5, 0.5, 0.5], ["Se", "32e", 0.2654, 0.2654, 0.2654]], "relaxed_in": "BEEF-vdW", "starting_structure": "a measured one from the Crystallography Open Database"}, "notes_on_the_results": {"notes": ["Sound, from the elastic constants by VASP's BEEF-vdW: in a polycrystal 4.14 km/s lengthwise and 2.10 in shear, from a bulk modulus of 60.4 GPa, a shear modulus of 23.6 GPa and a density of 5.37 g/cm³. Its acoustic impedance is 22.2 MRayl.", "The three waves' speeds in km/s are 3.89, 2.41 and 2.41 along a. Over all directions they range from 1.70 to 4.36.", "Debye temperature: 242 K, from a mean speed of 2.33 km/s, which is over the single crystal's directions and weights the slowest waves most.", "Cahill's model gives 0.54 W/(m K) at 300 K for the conductivity that its lattice would have as a glass, which is roughly the least that it could have.", "Slack's formula gives 1.4 W/(m K) at 300 K, for 14 atoms in the primitive cell and a Grüneisen parameter of 1.95, which is only guessed from Poisson's ratio, 0.33. No scattering of phonons was calculated."]}, "run_times": {"this_calculation": ["The learned potential PET-OMat, finite-difference Hessian to precondition DFT's relaxation, 3 runs (14 atoms): 8 to 9 s each on 4 vCPUs (AMD EPYC), summing to 26 s.", "VASP, BEEF-vdW relaxation in a fixed cell for the elastic constants, 3 runs (14 atoms, 6×6×6 k-mesh, spin-polarised): from 7.4 min (2 steps) to 27 min (3 steps) on 16 vCPUs (AMD EPYC), summing to 48 min.", "Together these used 13 vCPU-hours."]}}